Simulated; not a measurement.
{"formula": "BaPuBr6", "space_group": "R-3", "property": "magnetic ground state among collinear orders", "method": {"name": "r²SCAN+rVV10", "program": "dft", "known_error": "On compounds of Ce, Yb and the actinides in our tests, it told rightly whether a magnet has a net moment or is an antiferromagnet in 29 of 41, and gave moments to 30 of 43 that have no magnetic order."}, "notes": ["The moments are spins alone, and a site's is that within a sphere whose radius is about 0.4 of its atom's shortest bond.", "The values with spin–orbit coupling rest on a further run, with no atom moved and the spins started along c. All the others leave it out. A small change in an actinide's spin doesn't show that the coupling matters little.", "A partly filled 5f shell has several states in r²SCAN, and a calculation can end in one that is up to 0.1 eV per atom above the lowest, with another gap and another ranking of the magnetic orders.", "The moments on plutonium are the spins alone, without the orbital moment, which opposes the spin and is usually as large or larger. The real moments on plutonium, and their order, may be quite different, or they may vanish.", "r²SCAN puts the filled 5f levels of plutonium too high and the empty ones too low, so the real gap may be much wider than r²SCAN's, as it was by 1.5 to 2 eV in our tests of three dioxides."], "caution": "Some of these results are doubtful; see the notes after them.", "structure": {"cell": {"a": 7.083, "c": 20.362}, "sites": [["Ba", "3a", 0, 0, 0], ["Pu", "3b", 0, 0, 0.5], ["Br", "18f", -0.0034, 0.3787, 0.0873]], "relaxed_in": "r²SCAN+rVV10", "starting_structure": "a calculated one from the Alexandria database"}, "values": {"magnetic_order": "ferromagnetic", "kind_of_order_is_decided_in_this_method": false, "net_moment_μB_per_formula_unit": 4.0, "magnetisation_T": 0.16, "site_moments_μB": {"Pu": 4.02, "Br": -0.04}, "with_spin_orbit": {"sizes_of_spin_moments_μB": {"Pu": 3.82}, "net_spin_moment_μB_per_formula_unit": 3.86}, "without_it_on_the_same_k_points": {"sizes_of_spin_moments_μB": {"Pu": 4.02}, "net_spin_moment_μB_per_formula_unit": 4.0}, "list_of_orders": [{"order": "parallel spins", "energy_meV_per_magnetic_atom": 0}, {"order": "spins opposed in 2/3 of the Pu–Pu pairs at 7.08 Å and 1/3 at 7.92 Å", "energy_meV_per_magnetic_atom": 0.5}, {"order": "spins opposed in none of the Pu–Pu pairs at 7.08 Å and all at 7.92 Å", "energy_meV_per_magnetic_atom": 0.7}, {"order": "spins opposed in 2/3 of the Pu–Pu pairs at 7.08 Å and 2/3 at 7.92 Å", "energy_meV_per_magnetic_atom": 1.0}]}, "ground_state": {"method": "r²SCAN+rVV10", "program": "dft", "energy_above_hull_meV_per_atom": 52}, "notes_on_the_results": {"notes": ["By their coarse meshes of k-points, the list's energies can be several meV off.", "The magnetic order is undecided, since the lowest states are too close to rank with confidence. One of them has opposed spins and no net moment, and the values are for another. The spins lie 7.1 Å or more apart and hardly couple, so they would be paramagnetic at all but the lowest temperatures.", "This is the lowest state found from four collinear starts. The list's distances and energies, per Pu, are from rougher runs with fewer k-points, on the structure relaxed from parallel spins. With the full k-points, and relaxed only where that promised a gain, the best other state lies 0.5 meV per Pu higher. The gap depends on the order: in r²SCAN+rVV10 and on the same k-points, another state, with opposed spins and no net moment, has a gap that is 0.07 eV wider. In the rougher runs, an opposed order at +0.7 meV per Pu has a gap in r²SCAN+rVV10 that is 0.16 eV wider than parallel spins'."]}}